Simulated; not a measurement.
{"formula": "TiVCoAl", "space_group": "F-43m", "property": "relaxed structure and formation energy", "method": {"name": "r²SCAN", "program": "dft", "known_error": "On alloys and other crystals with few anions or none in our tests, it missed measured formation enthalpies by 0.05 eV per atom and volumes by 1.5% on average. Its competing phases and elements may have used any of our builds. Put on one zero, their energies agreed within 0.13 meV per atom in nine of ten, but about one magnetic run in fifty ended in another state."}, "notes": ["A learned potential took the relaxation's first steps, and DFT finished it. No distortion of lower symmetry was looked for, except any that an order of spins or orbitals brings, so the crystal may be unstable against one.", "The hull is built from a list of measured and predicted phases of these elements, in the same method. Most of those were relaxed by a learned potential and then loosely by DFT, which in a few left the potential's cell as it was.", "In our tests the cohesive energies of 22 transition metals missed by 0.4 eV per atom on average, and a compound carries its elements' errors in proportion.", "Our list of phases has no other structure of this formula, so none was compared.", "r²SCAN puts the magnetic metals Cr, Fe and Co too low in energy beside many of their compounds, so one that has been made can seem unstable, most of all where that element is among its competing phases. In our tests, the formation energies of CoSb, Co₂P, Zr₂Co, HfCo₂, FeGe, FeSi and Cr₃Si lay about 0.1 to 0.2 eV per atom above measured ones, but those of Pt's alloys with Cr or Fe (CrPt₃, FePt, FePt₃ and Fe₃Pt) lay about as far below.", "In an intermetallic compound, boride, carbide or silicide of a transition metal, the gap in r²SCAN can be too wide as well as too narrow.", "r²SCAN can choose the wrong magnetic order, or give one to a crystal that really has none."], "structure": {"cell": {"a": 6.008}, "sites": [["Ti", "4a", 0, 0, 0], ["V", "4c", 0.25, 0.25, 0.25], ["Co", "4d", 0.75, 0.75, 0.75], ["Al", "4b", 0.5, 0.5, 0.5]], "relaxed_in": "r²SCAN", "before_relaxation": {"source": "a calculated one from the Open Quantum Materials Database", "space_group": "F-43m", "cell": {"a": 6.019}, "sites": [["Ti", "4a", 0, 0, 0], ["V", "4c", 0.25, 0.25, 0.25], ["Co", "4d", 0.75, 0.75, 0.75], ["Al", "4b", 0.5, 0.5, 0.5]]}}, "values": {"formation_energy_eV_per_atom": -0.413, "energy_above_hull_meV_per_atom": 31, "cohesive_energy_eV_per_atom": 4.83, "band_gap_eV": 0.73, "gap_is_direct": false, "least_direct_gap_eV": 0.88, "density_g_per_cm3": 5.66, "volume_Å3_per_atom": 13.55, "magnetic_order": "ferromagnetic", "kind_of_order_is_decided_in_this_method": true, "net_moment_μB_per_formula_unit": 3.0, "dimensions_of_bonding": 3, "is_polar": false, "nearest_neighbours_Å": {"Co–Al": 2.6, "Ti–V": 2.6, "V–Al": 2.6}, "neighbours": {"Ti": "4 V at 2.60 Å, 4 Co at 2.60 Å and 6 Al at 3.00 Å", "V": "4 Ti at 2.60 Å, 4 Al at 2.60 Å and 6 Co at 3.00 Å", "Co": "4 Al at 2.60 Å, 4 Ti at 2.60 Å and 6 V at 3.00 Å", "Al": "4 V at 2.60 Å, 4 Co at 2.60 Å and 6 Ti at 3.00 Å"}, "lowest_mixture_of_other_formulas": [{"formula": "Co2TiAl", "space_group": "Fm-3m", "share_of_atoms": 0.5, "formation_energy_eV_per_atom": -0.604, "structure_is_from": "the Materials Project"}, {"formula": "V3Al", "space_group": "Fm-3m", "share_of_atoms": 0.333, "formation_energy_eV_per_atom": -0.278, "structure_is_from": "our own calculations"}, {"formula": "Ti3Al", "space_group": "P6_3/mmc", "share_of_atoms": 0.167, "formation_energy_eV_per_atom": -0.296, "structure_is_from": "the Materials Project"}], "energy_above_that_mixture_meV_per_atom": 31}, "notes_on_the_results": {"notes": ["The formation energy is relative to ω-Ti (lower in r²SCAN than its usual form), bcc V, ferromagnetic fcc Co (lower in r²SCAN than its usual form) and fcc Al.", "The band gap runs from the top of the valence bands at Γ in the majority spin to the bottom of the conduction bands at a point near k = (0.46, 0.46, 0) in the other. The least direct gap within one spin lies at Γ. Here k is in the reciprocal axes of the conventional cell."]}, "run_times": {"relaxation_and_ground_state": ["The learned potential PET-OMat, first guess at the structure, which DFT may not use (4 atoms): 10 s on 4 vCPUs (AMD EPYC).", "r²SCAN single point, 12 runs: from 5 s (4 atoms, 7×7×7 k-mesh, light settings) to 37 s (16 atoms, 128 k-points, spin-polarised, light settings) on 4 vCPUs (AMD EPYC), summing to 2.7 min.", "r²SCAN relaxation (4 atoms, 7×7×7 k-mesh, spin-polarised, 5 steps): 12 s on 4 vCPUs (AMD EPYC).", "r²SCAN relaxation (8 atoms, 392 k-points, spin-polarised, 5 steps): 12 s on 16 vCPUs (AMD EPYC).", "r²SCAN single point with band energies, 2 runs (4 atoms, 9×9×9 k-mesh, spin-polarised): 11 s (bands at 85 k-points) and 11 s (bands at 11 k-points) on 4 vCPUs (AMD EPYC).", "Together these used 17 vCPU-minutes."]}}